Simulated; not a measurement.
{"material": "amorphous C₇₂H₂₈ at 1.732 g/cm³", "family": "covalent amorphous films", "design": {"base": "C", "second": "H", "second_percent": 28, "third": null, "third_percent": 0, "fourth": null, "fourth_percent": 0, "packing": 61}, "nominal_atomic_percent": {"C": 72.0, "H": 28.0}, "method": "One cell of this glass, which learned potentials quenched from the melt and DFT then relaxed. One cell's values scatter about the glass's. Springs hindered gas molecules from forming while it was hot, and where there is Si they also hinder any O from bonding to C or H. The density is an input. So fast a quench leaves far more dangling bonds than a real film has, and the composition may really crystallise or unmix. VASP then calculated the cells in r²SCAN+rVV10 at one k-point, without spin. A cell counts as relaxed if no force is over 0.15 eV/Å. A learned potential proposes how the ions follow a strain or a field, and directions in which it slides are pinned. That can leave one cell's modulus a fifth too high. The moduli are Voigt's averages, an upper bound. Neighbours are counted within 0.4 Å of the sum of their covalent radii but not across four-membered rings, and their means are over the atoms other than hydrogen. The mean bond length averages each kind of bond's median, and leaves out bonds to hydrogen. The formation energy is from the elements' crystals and molecules, whose runs had their own cutoff and k-meshes, with no correction. The electrons' responses are plain r²SCAN's. The spectrum is of independent electrons on a finer mesh, with the empty bands raised by HSE06's shift. The index is at 633 nm, from ε∞ in a finite field, with that spectrum's dispersion. A defect's absorption can pull a cell's index below √ε∞.", "check_against_measurements": {"summary": "Against measurements on deposited films, at their measured densities, this method's mean error, and its root-mean-square error in a change, were: Young's modulus 15% high and 31% (9 cases, and 4 with no value); index 31% high and 76% (10 cases, and 7 with no value); dielectric constant κ 4% low and 23% (13 cases, and 1 with no value). Over amorphous materials of all sorts, they were 1% high and 2% for 50 bond lengths, and 1% high and 13% for 53 coordination numbers. The index did no better than predicting no change. No formation energy or thermal conductivity was compared.", "properties": {"Young's modulus": {"bar": "missed, with an error in a change of 31%, against a bar of 22% and 143% for predicting no change", "least_change_taken_as_resolved": "37%"}, "dielectric constant κ": {"bar": "missed, with an error in a change of 23%, against a bar of 15% and 40% for predicting no change", "least_change_taken_as_resolved": "27%"}, "mean bond length": {"bar": "missed, with an error in a change of 2.7% among films, against a bar of 2% and 22% for predicting no change", "least_change_taken_as_resolved": "4%"}, "mean coordination number": {"bar": "missed, with an error in a change of 13% (15% among films), against a bar of 10% and 69% for predicting no change", "least_change_taken_as_resolved": "17%"}}, "failed": {"refractive index": "an error in a change of 76%, against a bar of 3.5% and 18% for predicting no change"}}, "atoms_in_the_cell": {"C": 88, "H": 34}, "density_g_per_cm3": 1.732, "youngs_modulus_gpa": 97.897, "mean_coordination": 3.159, "mean_bond_length_angstrom": 1.431, "formation_energy_ev_per_atom": 0.232, "pressure_gpa": 1.91, "bulk_modulus_gpa": 69.169, "shear_modulus_gpa": 38.722, "failures": [], "structure_from_the_learned_potential": {"cubic_cell_side_angstrom": 10.152, "positions_angstrom": {"C": [[0.828, 6.953, 1.374], [7.291, 3.998, 7.895], [7.415, 7.11, 6.53], [7.899, 6.472, 7.85], [8.217, 5.753, 4.219], [10.061, 8.998, 3.892], [2.8, 3.079, 9.805], [9.411, 8.567, 6.294], [3.23, 8.884, 8.628], [9.896, 3.281, 6.786], [9.87, 7.519, 3.7], [8.886, 4.853, 3.433], [5.811, 5.36, 3.53], [8.418, 5.001, 7.971], [1.768, 5.131, 6.383], [9.7, 4.619, 7.239], [5.958, 4.927, 9.854], [9.473, 8.514, 7.783], [2.275, 6.542, 1.326], [5.321, 2.908, 3.481], [3.671, 1.154, 2.768], [7.83, 0.818, 5.176], [6.288, 2.615, 2.469], [1.232, 5.535, 0.895], [3.982, 5.74, 5.577], [5.087, 4.146, 3.985], [7.807, 0.076, 3.95], [6.679, 3.32, 1.396], [6.519, 10.119, 3.542], [5.667, 7.233, 0.372], [6.41, 6.4, 5.671], [2.456, 1.11, 5.18], [0.376, 0.707, 1.258], [6.051, 5.601, 2.071], [0.567, 3.194, 1.962], [8.757, 2.474, 6.612], [5.905, 8.035, 2.626], [3.406, 2.082, 4.914], [1.146, 10.074, 0.422], [2.737, 6.08, 6.117], [6.855, 5.708, 4.56], [9.996, 5.318, 2.757], [4.44, 6.664, 8.698], [0.151, 9.307, 8.566], [0.543, 8.953, 9.867], [2.616, 10.0, 4.458], [0.567, 5.501, 7.035], [5.664, 0.589, 9.204], [0.057, 0.664, 5.712], [8.909, 6.952, 4.572], [3.198, 3.423, 5.338], [6.346, 2.249, 6.409], [6.238, 3.991, 8.756], [5.285, 8.455, 9.935], [2.012, 3.77, 6.043], [2.42, 1.931, 0.584], [8.867, 7.43, 8.477], [5.944, 6.952, 1.695], [4.427, 0.838, 8.758], [8.591, 7.548, 5.751], [1.193, 1.474, 5.788], [3.228, 0.077, 9.172], [5.344, 6.175, 9.628], [8.939, 1.282, 5.887], [0.623, 4.541, 1.835], [6.317, 9.292, 2.353], [0.141, 6.706, 2.678], [6.235, 4.637, 1.057], [0.993, 2.832, 6.252], [6.536, 1.255, 5.472], [3.383, 1.973, 1.745], [7.447, 2.903, 6.955], [4.533, 1.724, 3.941], [5.923, 9.664, 10.136], [3.082, 10.046, 3.192], [10.052, 9.386, 5.371], [4.291, 8.07, 8.917], [5.054, 6.605, 5.901], [0.92, 2.128, 1.021], [0.155, 7.742, 0.277], [4.116, 4.424, 4.989], [9.189, 0.28, 1.784], [5.558, 0.642, 4.507], [6.837, 9.816, 1.085], [8.897, 9.651, 3.083], [9.272, 7.106, 9.763], [2.325, 0.581, 10.063], [8.098, 0.299, 0.92]], "H": [[5.36, 2.632, 6.621], [4.955, 10.022, 5.001], [8.48, 3.869, 3.248], [7.309, 2.817, 0.672], [3.905, 2.922, 1.769], [3.831, 2.994, 9.486], [0.487, 6.53, 7.343], [8.282, 0.707, 10.082], [8.722, 4.957, 9.024], [7.028, 6.475, 8.497], [3.842, 6.044, 8.057], [4.787, 7.469, 6.495], [0.821, 9.348, 3.426], [6.492, 1.214, 8.89], [2.895, 6.952, 0.541], [3.049, 9.182, 2.539], [6.645, 1.6, 2.475], [4.268, 1.614, 8.019], [2.73, 4.017, 0.194], [1.183, 5.36, 9.98], [5.576, 3.141, 8.668], [0.452, 2.411, 0.059], [0.56, 0.07, 8.155], [5.685, 7.837, 3.666], [8.39, 8.776, 2.661], [2.771, 6.389, 2.279], [2.364, 8.485, 8.116], [8.825, 6.246, 0.097], [2.23, 9.083, 4.88], [6.924, 8.026, 6.896], [0.057, 2.849, 2.855], [5.054, 6.13, 3.706], [2.574, 7.098, 6.453], [2.152, 3.117, 8.929]]}}, "structure_relaxed_by_dft": {"cubic_cell_side_angstrom": 10.152, "positions_angstrom": {"C": [[0.829, 6.942, 1.373], [7.277, 4.007, 7.889], [7.402, 7.148, 6.533], [7.887, 6.488, 7.851], [8.204, 5.76, 4.239], [10.082, 8.982, 3.903], [2.831, 3.066, 9.797], [9.398, 8.602, 6.306], [3.24, 8.893, 8.601], [9.898, 3.284, 6.797], [9.904, 7.501, 3.723], [8.842, 4.86, 3.401], [5.815, 5.356, 3.547], [8.41, 5.014, 7.967], [1.755, 5.146, 6.363], [9.695, 4.629, 7.238], [5.966, 4.926, 9.861], [9.448, 8.549, 7.798], [2.277, 6.516, 1.329], [5.339, 2.905, 3.483], [3.685, 1.155, 2.786], [7.829, 0.79, 5.208], [6.278, 2.607, 2.444], [1.215, 5.518, 0.903], [3.979, 5.761, 5.572], [5.108, 4.14, 4.001], [7.813, 0.047, 3.972], [6.71, 3.319, 1.38], [6.527, 10.104, 3.555], [5.628, 7.217, 0.38], [6.392, 6.456, 5.675], [2.475, 1.111, 5.201], [0.398, 0.695, 1.257], [6.079, 5.603, 2.086], [0.572, 3.18, 1.993], [8.755, 2.465, 6.634], [5.861, 8.037, 2.623], [3.423, 2.082, 4.933], [1.173, 10.058, 0.439], [2.731, 6.097, 6.107], [6.844, 5.728, 4.586], [9.971, 5.308, 2.762], [4.45, 6.658, 8.659], [0.134, 9.337, 8.583], [0.549, 8.956, 9.87], [2.636, 9.987, 4.488], [0.553, 5.521, 7.008], [5.694, 0.561, 9.183], [0.07, 0.67, 5.713], [8.928, 6.937, 4.603], [3.203, 3.434, 5.349], [6.342, 2.261, 6.4], [6.234, 3.986, 8.755], [5.246, 8.449, 9.962], [2.008, 3.785, 6.03], [2.433, 1.932, 0.593], [8.85, 7.452, 8.488], [5.948, 6.938, 1.709], [4.454, 0.822, 8.734], [8.585, 7.573, 5.757], [1.2, 1.485, 5.778], [3.244, 0.088, 9.171], [5.32, 6.163, 9.628], [8.942, 1.269, 5.919], [0.615, 4.525, 1.851], [6.318, 9.285, 2.356], [0.151, 6.7, 2.688], [6.275, 4.641, 1.05], [0.989, 2.841, 6.244], [6.539, 1.237, 5.487], [3.389, 1.979, 1.764], [7.439, 2.906, 6.952], [4.544, 1.717, 3.94], [5.925, 9.657, 10.15], [3.09, 10.037, 3.214], [10.064, 9.397, 5.379], [4.288, 8.069, 8.905], [5.035, 6.675, 5.882], [0.933, 2.119, 1.036], [0.153, 7.742, 0.28], [4.129, 4.436, 5.009], [9.192, 0.29, 1.8], [5.566, 0.637, 4.513], [6.84, 9.821, 1.09], [8.902, 9.63, 3.099], [9.253, 7.119, 9.774], [2.35, 0.576, 10.076], [8.106, 0.333, 0.938]], "H": [[5.355, 2.662, 6.586], [4.966, 10.012, 5.013], [8.423, 3.881, 3.201], [7.318, 2.799, 0.644], [3.895, 2.941, 1.804], [3.865, 2.955, 9.486], [0.465, 6.559, 7.293], [8.281, 0.766, 10.105], [8.701, 4.964, 9.024], [7.007, 6.48, 8.485], [3.871, 6.054, 7.985], [4.748, 7.552, 6.45], [0.847, 9.327, 3.433], [6.529, 1.169, 8.847], [2.902, 6.895, 0.527], [3.073, 9.171, 2.556], [6.593, 1.577, 2.418], [4.303, 1.584, 7.974], [2.773, 4.02, 0.167], [1.169, 5.327, 9.986], [5.564, 3.137, 8.663], [0.439, 2.403, 0.081], [0.544, 0.107, 8.178], [5.58, 7.856, 3.656], [8.4, 8.758, 2.652], [2.776, 6.372, 2.285], [2.392, 8.526, 8.031], [8.807, 6.252, 0.104], [2.266, 9.066, 4.924], [6.922, 8.066, 6.92], [0.038, 2.829, 2.877], [5.053, 6.121, 3.723], [2.567, 7.116, 6.446], [2.192, 3.095, 8.908]]}}, "run_times": ["melt and quenches on learned NEPs in LAMMPS, and an anneal on PET-MAD-S 1.6, 6 runs (121 to 122 atoms): 5,834 to 12,672 s each on 4 vCPUs (AMD EPYC).", "r²SCAN+rVV10 relaxation in VASP, 6 runs (121 to 122 atoms): 311 to 1,664 s each on 16 vCPUs (AMD EPYC, Intel Xeon).", "r²SCAN response to a field in VASP (122 atoms): 3,336 s on 16 vCPUs (AMD EPYC).", "a step, with no result, 2 runs: 300 to 4,111 s each on 16 vCPUs (Intel Xeon).", "r²SCAN+rVV10 elastic constants in VASP, 6 runs (121 to 122 atoms): 596 to 1,223 s each on 16 vCPUs (AMD EPYC).", "HSE06 levels in VASP, 4 runs (121 to 122 atoms): 83 to 561 s each on 16 vCPUs (AMD EPYC, Intel Xeon).", "r²SCAN optical spectrum in VASP, 4 runs (121 to 122 atoms): 289 to 645 s each on 16 vCPUs (AMD EPYC, Intel Xeon).", "r²SCAN response to a field in VASP, with no result, 3 runs: 48 to 60 s each on 16 vCPUs (Intel Xeon)."]}